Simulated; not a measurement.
{"formula": "Sc3SbO7", "space_group": "C222_1", "property": "electronic permittivity and Born charges", "method": {"name": "HSE06 perturbation theory, with the ions held, on the structure from r²SCAN", "program": "dft", "known_error": "In our tests of HSE06 on 19 crystals without moments, the electronic permittivity was typically 2% from the measured one, and at worst 35% too low."}, "notes": ["The indices and the reflectance, at normal incidence, hold well below the gap and above the vibrations, and the polarisability is by Clausius and Mossotti's relation. A single permittivity is a mean over directions, and the single index and the reflectance follow from the mean electronic permittivity. The principal indices are listed lowest first, and the birefringence is their spread.", "Tensors have x along a and y in the plane of a and b, and a Born tensor is that of the atom at its site's listed position, with a row for each direction of the field. An element's sites are numbered in the structure's order.", "The values leave out spin–orbit coupling.", "The remaining notes are on the crystal's structure and ground state.", "The gap in r²SCAN is typically 20 to 30% too narrow, by our tests."], "caution": "Some of these results are doubtful; see the notes after them.", "structure": {"cell": {"a": 7.142, "b": 9.998, "c": 7.087}, "sites": [["Sc", "4a", 0.0268, 0, 0], ["Sc", "8c", 0.2326, 0.2635, 0.7546], ["Sb", "4a", 0.5009, 0, 0], ["O", "4b", 0, 0.1282, 0.25], ["O", "4b", 0, 0.5812, 0.25], ["O", "4b", 0, 0.857, 0.25], ["O", "8c", 0.1942, 0.3681, 0.0399], ["O", "8c", 0.2096, 0.3755, 0.4679]], "relaxed_in": "r²SCAN", "starting_structure": "a calculated one from the Alexandria database"}, "values": {"electronic_permittivity": 4.07, "refractive_index": 2.02, "principal_refractive_indices": [2.009, 2.02, 2.026], "birefringence": 0.017, "reflectance_below_the_gap": 0.114, "electronic_polarisability_Å3_per_formula_unit": 15.3, "electronic_permittivity_tensor": [[4.08, 0, 0], [0, 4.11, 0], [0, 0, 4.04]], "born_charges_e": [{"site": "Sc1", "mean": 3.85, "tensor": [[3.54, 0, 0], [0, 3.76, -0.12], [0, -0.03, 4.24]]}, {"site": "Sc2", "mean": 3.84, "tensor": [[3.74, 0.23, -0.19], [0.33, 3.98, 0.01], [-0.08, 0.04, 3.79]]}, {"site": "Sb", "mean": 4.88, "tensor": [[5.09, 0, 0], [0, 4.86, 0.31], [0, 0.57, 4.68]]}, {"site": "O1", "mean": -2.58, "tensor": [[-2.71, 0, 0.13], [0, -2.44, 0], [0.15, 0, -2.59]]}, {"site": "O2", "mean": -2.27, "tensor": [[-1.81, 0, -0.04], [0, -2.16, 0], [0, 0, -2.83]]}, {"site": "O3", "mean": -2.57, "tensor": [[-2.83, 0, 0.14], [0, -2.64, 0], [0.12, 0, -2.23]]}, {"site": "O4", "mean": -2.24, "tensor": [[-2.09, 0.52, -0.19], [0.44, -2.33, 0.21], [-0.22, 0.33, -2.3]]}, {"site": "O5", "mean": -2.25, "tensor": [[-2.29, 0.25, 0.11], [0.21, -2.33, -0.19], [0.18, -0.33, -2.12]]}]}, "ground_state": {"method": "r²SCAN", "program": "dft", "energy_above_hull_meV_per_atom": 58, "magnetic_order": "none"}, "notes_on_the_results": {"notes": ["Those differ slightly, which adds to the error of any difference between the runs, and can by itself fail a check.", "The field's k-mesh was a little too coarse. So HSE06's response is corrected by two thirds of the change that r²SCAN shows from that mesh to a converged one, since HSE06's electronic permittivity changed by about that share in our tests. Uncorrected, the mean electronic permittivity is 4.02.", "The structure's stability wasn't tested in HSE06. In r²SCAN a vibration at Γ is imaginary, at 89i cm⁻¹."]}, "run_times": {"this_property": ["HSE06 single point (22 atoms, 8 k-points): 15 s on 16 vCPUs (Intel Xeon).", "HSE06 DFPT permittivity and Born charges with their ground state (22 atoms, 8 k-points): 9.3 min on 16 vCPUs (Intel Xeon).", "r²SCAN DFPT permittivity and Born charges with their ground state (22 atoms, 8 k-points): 3.2 min on 4 vCPUs (Intel Xeon).", "r²SCAN DFPT permittivity and Born charges with their ground state (22 atoms, 48 k-points, further k-points of its own for the field's response): 17 s on 16 vCPUs (AMD EPYC).", "Together these used 2.8 vCPU-hours."]}}